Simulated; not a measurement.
{"formula": "Np2AmO6", "space_group": "P-3m1", "property": "optical response and colour of a metal", "method": {"name": "r²SCAN+U (U = 1 eV on Np)", "program": "dft", "known_error": "In our tests on 21 metals, its reflectance near 633 nm missed the measured one by 4 percentage points in the median, but by 19 to 28 in copper, TiN and AuAl₂, and in an earlier test by 38 in VN."}, "notes": ["The spectrum is that of independent particles, without local fields or spin–orbit coupling. The free electrons' damping isn't calculated, but taken as 0.1 eV. The transitions between bands are smeared by 0.1 eV, and their lifetimes, which would smooth peaks and dips, are left out.", "A reflectance is a flat surface's at normal incidence, and the colour is that of its mirror reflection in daylight. They and ε are means over polarisations. The film is free-standing and has that mean ε, and the sunlight is AM1.5G. The sphere is far smaller than the wavelength, and a value for a range is a mean over photon energy. The dip is the lowest clear local minimum from 390 to 750 nm, and its place is only rough.", "The lowest plasmon is taken as the first energy at which ε₁ rises through zero with an ε₂ under 2, or under 5 if that zero is sharp. The strongest peak of energy loss can lie far higher. Over 8 eV ε₁ often grazes zero, so the plasmon can be many eV wide, and another zero could have counted. Its energy hasn't been tested against measurement.", "The remaining notes are on the crystal's structure and ground state.", "Nearly all the compounds of Am from which the hull is built are copies of like elements' compounds, so a missing competing phase is likelier than usual.", "A partly filled 5f shell has several states in r²SCAN, and a calculation can end in one that is up to 0.1 eV per atom above the lowest, with another gap and another ranking of the magnetic orders. In our tests against measurement, r²SCAN bound trivalent americium too weakly, by about 0.8 eV for each Am atom, and tetravalent by 0.4. So it can make americium divalent where it really isn't.", "The ground state's moments on neptunium and americium are the spins alone, without the orbital moments that spin–orbit coupling brings. The real moments on neptunium and americium, and their order, may be quite different, or they may vanish.", "r²SCAN+U can choose the wrong magnetic order, or give one to a crystal that really has none."], "caution": "The crystal's structure or ground state is in some doubt; see the notes after the results.", "values": {"unscreened_plasma_energy_of_free_electrons_eV": 1.29, "least_unscreened_plasma_energy_over_polarisations_eV": 0.44, "polarisation_of_plasmon_and_onset": "across c", "lowest_plasmon_eV": 12.73, "interband_onset_eV": null, "reflectance_percent": {"450 nm": 15, "550 nm": 16, "633 nm": 18, "650 nm": 19}, "permittivity_at_633_nm": {"ε1": 4.7, "ε2": 2.9}, "dip_in_reflectance": {"wavelength_nm": 420, "reflectance_percent": 14}, "interband_ε2": {"0.5 eV": 6.8, "0.75 eV": 3.6, "1 eV": 2.7, "1.25 eV": 2.1, "1.5 eV": 1.5, "2 eV": 2.8, "3 eV": 1.1, "5 eV": 4.4}, "colour_CIELAB": {"L*": 47, "a*": 2, "b*": 3, "C*": 4}, "sunlight_absorbed_by_an_opaque_piece_percent": 82, "daylight_through_a_10_nm_film_percent": 77, "width_of_hyperbolic_range_eV": 0.0, "absorption_of_a_small_sphere_in_water_um2_per_um3": {"400 to 700 nm": 7.0, "700 to 1350 nm": 4.6}, "mean_interband_ε2_from_800_to_2500_nm": 3.0}, "structure": {"cell": {"a": 3.8, "c": 9.54}, "sites": [["Np", "2d", "1/3", "2/3", 0.3319], ["Am", "1a", 0, 0, 0], ["O", "2c", 0, 0, 0.2524], ["O", "2d", "1/3", "2/3", 0.0851], ["O", "2d", "1/3", "2/3", 0.5832]], "relaxed_in": "r²SCAN+U (U = 1 eV on Np)", "starting_structure": "a guess, made by putting other elements into another crystal's structure, with its cell estimated from like compounds, by learned potentials and a fit to DFT's volumes"}, "ground_state": {"method": "r²SCAN+U", "program": "dft", "energy_above_hull_meV_per_atom": 6, "magnetic_order": "ferromagnetic", "kind_of_order_is_decided_in_this_method": false}, "notes_on_the_results": {"notes": ["The free electrons' plasma energy is 1.29 eV (1.5 across c and 0.4 along c). The plasmon is given for light polarised across c, where the crystal conducts best. That polarisation's ε₁ first rises through zero at 0.73 eV, but with an ε₂ of 2.9 that is too damped to count as a plasmon. With such a loss a zero counts only if its width is under a fifth of its energy, and this one's width is 0.34 eV. The lowest zero that is sharp, or has little loss, is the plasmon at 12.73 eV.", "Up to 8 eV, the mean ε₂ of the transitions between bands has local peaks of 3.1 at 1.9 eV and 5.7 at 5.5 eV. For light polarised across c, the ε₂ of the transitions between bands is already over 1 at 0.3 eV, the lowest energy that is looked at, so no onset is given. A clear window, in which it stays under 1 just above the plasmon, is looked for only where the plasmon lies under 5 eV.", "At 633 nm, depending on the polarisation, it reflects 20% across c and 14% along c, a contrast of 6 points.", "Between 0.5 and 5 eV, a small sphere of it in water absorbs with its most prominent peak at 0.64 eV, where its cross-section for each volume is 12 μm² per μm³ and ε is −1.9 + 3.8i for the polarisation that absorbs most. By 5 eV that cross-section has risen further, to 18. The sphere's plasmon needs ε₁ near −3.5 and a small ε₂.", "From 0.40 eV to 0.73 eV, ε₁ is negative for one polarisation and positive for another. But to count as hyperbolic it has to be larger in size than ε₂ in both, and no such range is 0.05 eV wide. Within that stretch it comes nearest at 0.68 eV, where ε is −1.0 + 3.4i across c and 2.1 + 7.2i along c.", "These are the figures of the magnetic order that is given, and can change much with that order. The plasma energy and colour can be far off if the moments are false. Correlation, which makes the electrons of a narrow f band heavier, is left out, so the real plasma energies are probably lower. r²SCAN+U misplaces the f levels of Np and Am, so the transitions from or to them are unreliable.", "The remaining notes are on the crystal's structure and ground state.", "The magnetic order is undecided, since the lowest states are too close to rank with confidence.", "r²SCAN puts the filled 5f levels of americium too high and the empty ones too low, which can close a gap, and then makes its magnetic order unreliable. Such salts are usually insulators, so the real crystal may well have a gap."]}, "run_times": {"this_property": ["r²SCAN+U single point with independent-particle optics (9 atoms, 900 k-points, 74 empty bands, k·p interpolation between the k-points, spin-polarised): 13 min on 16 vCPUs (AMD EPYC)."]}}